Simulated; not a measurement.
{"material": "Ti₅Si₃ on GaAs(001)", "family": "semiconductors under one contact", "design": {"semiconductor": "GaAs", "face": "(001)", "contact": "Ti5Si3"}, "name": "Ti₅Si₃ on GaAs(001)", "semiconductor": "GaAs", "semiconductor_face": "(001)", "contact": "Ti5Si3", "contact_structure": "Mn₅Si₃ type", "contact_space_group": "P6_3/mcm", "spin": "none, so any magnetic order is left out", "terminating_element": null, "segregated_element": null, "method": "Periodic cells of alternating semiconductor and contact, each with two interfaces and its own orientation of the contact, which takes the strain. The learned potential PET-MAD chose each cell's endings and arrangement. Our DFT code then relaxed all but the semiconductor's middle in r²SCAN (PAW, 480 eV). A barrier joins r²SCAN's Fermi level to the bulk's HSE06 band edges through the electrostatic potential in that middle, with spin–orbit coupling in the valence edge. It and the interface energy are means of the cell's two interfaces. The interface energy is against the bulk semiconductor and the strained contact, whose strain energy is the learned potential's, at the chemical potentials given, and against the pure element for any added atoms. A relaxation has settled once its forces are under 0.12 eV/Å and the next step promises under 0.03 eV, or once they are under 0.35 eV/Å and two steps have gained under 0.03 eV.", "check_against_measurements": {"summary": "The calculated electron barriers were compared with 84 published values, for cleanly laid metals and a few silicides on 16 semiconductors, and their difference between two semiconductors under one contact was 0.42 eV off (root mean square), or 0.38 eV without two partly finished cases. Diamond, SiC, GaN and ZnO were then set aside, as their barriers had been 0.6 to 1.2 eV off in separate checks of changing the contact, and on the other eleven it was 0.30 eV off, against 0.58 eV for predicting none, with barriers that were 0.16 eV too low on average, and nearly 0.4 eV on ZnS, ZnTe and CdTe. The difference between two contacts on one III–V crystal was worse than predicting none, and so was that between two nitrides or other such compounds on Si or Ge. On Ge, counting a later comparison, six of the seven contacts that were calculated under 0.35 eV measure 0.49 to 0.60. The ordered alloys, InAs, GaSb, AlSb, AlP, BP, BAs, BeTe, CdSe, the polar faces of CdS, compound contacts on any of these but Si and Ge, hole barriers, interface energies and the effect of changing the face are unchecked.", "properties": {"electron barrier": {"bar": "missed, with an error in a change of 0.42 eV, against a bar of 0.40 and 1.50 for predicting no change, once two partly finished cases are counted", "least_change_taken_as_resolved": "0.45 eV"}}, "failed": {"a barrier's change between two contacts on one III–V crystal": "an error in a change of 0.22 eV, against a bar of 0.40 and 0.17 for predicting no change", "a barrier's change between two nitrides or other such compounds on Si or Ge": "an error in a change of 0.36 eV, against a bar of 0.40 and 0.26 for predicting no change"}}, "notes": ["with one cell, the barrier is that of the arrangement found, and another search could give a different one", "arsenic's chemical potential is against its layers as r²SCAN relaxed them, which lie much further apart than in grey arsenic", "every interface is clean and at 0 K; the search lets the outer 3 to 4 Å of each crystal mix, which for a reactive metal can take up most or all of the contact, as that may be only 11 Å thick", "the search is short and can miss the lowest arrangement, and the barriers have no image lowering or band bending", "the k-mesh is shifted to leave out the zone's centre, so states at a band's very edge aren't sampled; a negative barrier means that the Fermi level lies in the band, and its size is rough", "VASP supplied the band edges' small steps from the k-mesh to the true extrema, and the spin–orbit shift"], "caution": "Some of these results are doubtful; see the notes after them.", "electron_barrier_eV": 0.75, "hole_barrier_eV": 0.48, "hse06_band_gap_eV": 1.23, "interface_energy_J_per_m2": 0.53, "values_are": "means over the cells", "cells_without_a_result": 0, "barrier_standard_error_eV": 0.14, "barrier_standard_error_is": "from the 0.14 eV by which such a contact's cells usually scatter", "chemical_potentials_against_the_elements_eV": {"Ga": -0.45, "As": -0.45, "Ti": -0.65, "Si": -1.08}, "cells": [{"contact_face": "(11-21)", "contact_strains_percent": [0.3, -1.7], "area_angstrom2": 80.4, "formula": "As44Ga40Si24Ti49", "electron_barrier_eV": 0.75, "hole_barrier_eV": 0.48, "interface_energy_J_per_m2": 0.53, "rough_electron_barriers_at_the_semiconductors_upper_and_lower_faces_from_the_field_in_its_middle_eV": [0.68, 0.82], "k_mesh": [4, 4, 1], "largest_force_eV_per_angstrom": 0.08, "relaxation_settled": true, "thickest_mixed_layer_angstrom": 1.0, "contact_atoms": 73, "contact_atoms_over_3.6_angstrom_from_the_semiconductors": 42, "structure_from_the_learned_potential": {"lattice_angstrom": [[4.01, 8.019, 0.0], [-8.019, 4.01, 0.0], [-0.86, 3.99, 37.401]], "species": ["Ti", "Ti", "Ti", "Ti", "Ti", "Ti", "Ti", "Si", "Si", "Si", "Ti", "Ti", "Si", "Ti", "Si", "Si", "Ti", "Ti", "Ti", "Ti", "Ti", "Ti", "As", "Ti", "As", "As", "As", "As", "Ga", "Ga", "Ga", "Ga", "Ga", "As", "As", "As", "As", "As", "Ga", "Ga", "Ga", "Ga", "Ga", "As", "As", "As", "As", "As", "Ga", "Ga", "Ga", "Ga", "Ga", "As", "As", "As", "As", "As", "Ga", "Ga", "Ga", "Ga", "Ga", "As", "As", "As", "As", "As", "Ga", "Ga", "Ga", "Ga", "Ga", "As", "As", "As", "As", "As", "Ga", "Ga", "Ga", "Ga", "Ga", "As", "As", "As", "As", "As", "Ga", "Ga", "Ga", "Ga", "Ga", "As", "As", "As", "As", "As", "Ga", "Ga", "Ga", "Ga", "Ga", "Ti", "As", "As", "As", "As", "Ti", "Ti", "Ti", "Ti", "Ti", "Ti", "Ti", "Ti", "Si", "Si", "Si", "Ti", "Ti", "Si", "Si", "Si", "Ti", "Ti", "Ti", "Ti", "Ti", "Ti", "Ti", "Ti", "Si", "Si", "Si", "Ti", "Ti", "Si", "Si", "Si", "Ti", "Ti", "Ti", "Ti", "Ti", "Ti", "Ti", "Ti", "Si", "Si", "Si", "Ti", "Ti", "Si", "Si", "Si", "Ti"], "cartesian_positions_angstrom": [[1.21, 8.494, -15.775], [0.18, 1.451, -15.763], [2.18, 5.369, -15.718], [-0.896, 6.077, -15.708], [-4.72, 4.795, -15.693], [-2.74, 10.415, -15.679], [-3.479, 7.452, -14.846], [-1.105, 8.41, -14.479], [-5.941, 6.762, -14.44], [-2.62, 4.83, -14.187], [-0.112, 4.069, -14.194], [-4.144, 2.748, -14.16], [-1.652, 2.005, -14.071], [3.208, 7.436, -13.984], [0.859, 6.556, -13.97], [-6.392, 4.172, -13.916], [-5.578, 8.776, -12.793], [-2.482, 9.794, -12.723], [-1.373, 6.387, -12.659], [-4.528, 5.34, -12.538], [0.848, 8.693, -12.499], [0.224, 1.686, -12.348], [-3.515, 7.608, -12.053], [-2.11, 3.564, -11.851], [0.25, 4.315, -11.667], [-4.45, 2.799, -11.55], [-4.489, 10.992, -11.451], [0.003, 7.206, -10.716], [-6.343, 5.836, -10.124], [-2.187, 6.001, -10.08], [-1.281, 1.64, -10.063], [-2.316, 10.122, -9.923], [1.941, 6.101, -9.67], [-1.986, 3.882, -8.747], [-5.992, 7.901, -8.619], [-2.112, 8.017, -8.558], [-6.051, 4.035, -8.452], [2.111, 8.091, -8.273], [-0.0, 4.019, -7.217], [-3.954, 3.955, -7.195], [-4.068, 7.993, -7.075], [-0.064, 8.051, -7.091], [-7.94, 4.019, -6.914], [-4.017, 2.02, -5.676], [-3.997, 5.96, -5.707], [-4.01, 9.981, -5.628], [0.006, 2.079, -5.653], [-0.01, 6.0, -5.721], [2.005, 6.015, -4.253], [-2.005, 2.005, -4.253], [-2.005, 6.015, -4.253], [-2.005, 10.024, -4.253], [-6.015, 6.015, -4.253], [2.005, 8.019, -2.835], [-2.005, 4.01, -2.835], [-2.005, 8.019, -2.835], [-6.015, 4.01, -2.835], [2.005, 4.01, -2.835], [-4.01, 8.019, -1.418], [4.01, 8.019, -1.418], [0.0, 4.01, -1.418], [0.0, 8.019, -1.418], [-4.01, 4.01, -1.418], [-4.01, 10.024, 0.0], [0.0, 2.005, 0.0], [0.0, 6.015, 0.0], [-4.01, 2.005, 0.0], [-4.01, 6.015, 0.0], [-2.005, 6.015, 1.418], [-2.005, 10.024, 1.418], [-6.015, 6.015, 1.418], [2.005, 6.015, 1.418], [-2.005, 2.005, 1.418], [-2.005, 8.019, 2.835], [-6.015, 4.01, 2.835], [2.005, 4.01, 2.835], [2.005, 8.019, 2.835], [-2.005, 4.01, 2.835], [0.0, 4.01, 4.253], [0.0, 8.019, 4.253], [-4.01, 4.01, 4.253], [-4.01, 8.019, 4.253], [0.0, 0.0, 4.253], [-0.012, 6.019, 5.689], [-3.964, 2.006, 5.716], [-4.005, 6.0, 5.673], [-4.041, 10.04, 5.646], [0.017, 1.993, 5.656], [-2.046, 10.068, 7.037], [-6.009, 5.932, 7.079], [2.004, 6.069, 7.103], [-2.022, 5.9, 7.112], [-1.904, 2.049, 7.165], [-2.088, 7.991, 8.39], [1.837, 4.009, 8.41], [-6.056, 3.977, 8.551], [2.029, 8.058, 8.606], [-1.914, 3.987, 8.692], [-0.094, 8.791, 9.533], [-4.168, 7.992, 9.648], [-3.932, 3.213, 9.994], [0.153, 4.39, 10.205], [3.164, 8.322, 10.831], [-6.225, 4.028, 11.029], [-3.686, 9.897, 11.21], [-5.084, 6.249, 11.471], [-0.366, 7.63, 11.699], [-1.625, 3.106, 12.019], [-2.832, 7.271, 12.066], [-5.662, 8.662, 12.488], [-1.45, 9.907, 12.53], [-3.663, 4.306, 12.653], [0.557, 2.114, 12.637], [-0.53, 5.252, 12.68], [1.46, 9.015, 12.878], [-4.27, 11.25, 13.421], [-5.986, 4.17, 13.739], [1.37, 6.563, 13.868], [-3.405, 8.724, 14.071], [-4.934, 6.62, 14.117], [-0.917, 7.951, 14.213], [-2.442, 5.83, 14.27], [0.87, 3.859, 14.53], [-3.907, 2.27, 14.591], [-1.586, 3.266, 14.875], [-7.312, 5.271, 15.622], [-4.274, 4.621, 15.659], [1.732, 8.258, 15.701], [-0.286, 5.932, 15.704], [-2.299, 10.31, 15.695], [-5.238, 9.294, 15.733], [-2.952, 7.297, 16.411], [-0.67, 8.299, 16.776], [-5.387, 6.718, 16.729], [-2.093, 4.699, 17.085], [0.408, 3.961, 17.163], [-3.647, 2.628, 17.177], [-1.15, 1.89, 17.283], [1.424, 6.311, 17.659], [-5.871, 3.911, 17.623], [-4.31, 11.372, 17.943], [-2.012, 9.351, 18.674], [-4.94, 8.351, 18.671], [1.041, 8.686, 18.704], [-6.977, 6.018, 18.697], [-3.947, 5.366, 18.702], [-1.005, 6.337, 18.709], [-1.628, 3.327, 19.505], [0.681, 4.367, 19.759], [-4.101, 2.778, 19.756], [-0.774, 0.774, 20.121], [-6.301, 4.087, 20.24], [1.643, 6.738, 20.267], [-3.88, 10.046, 20.265], [-5.26, 6.439, 20.617], [-0.604, 7.996, 20.601], [-3.001, 7.432, 21.001]]}, "structure_relaxed_in_r2scan": {"lattice_angstrom": [[4.01, 8.019, 0.0], [-8.019, 4.01, 0.0], [-0.872, 4.009, 37.387]], "species": ["Ti", "Ti", "Ti", "Ti", "Ti", "Ti", "Ti", "Si", "Si", "Si", "Ti", "Ti", "Si", "Ti", "Si", "Si", "Ti", "Ti", "Ti", "Ti", "Ti", "Ti", "As", "Ti", "As", "As", "As", "As", "Ga", "Ga", "Ga", "Ga", "Ga", "As", "As", "As", "As", "As", "Ga", "Ga", "Ga", "Ga", "Ga", "As", "As", "As", "As", "As", "Ga", "Ga", "Ga", "Ga", "Ga", "As", "As", "As", "As", "As", "Ga", "Ga", "Ga", "Ga", "Ga", "As", "As", "As", "As", "As", "Ga", "Ga", "Ga", "Ga", "Ga", "As", "As", "As", "As", "As", "Ga", "Ga", "Ga", "Ga", "Ga", "As", "As", "As", "As", "As", "Ga", "Ga", "Ga", "Ga", "Ga", "As", "As", "As", "As", "As", "Ga", "Ga", "Ga", "Ga", "Ga", "Ti", "As", "As", "As", "As", "Ti", "Ti", "Ti", "Ti", "Ti", "Ti", "Ti", "Ti", "Si", "Si", "Si", "Ti", "Ti", "Si", "Si", "Si", "Ti", "Ti", "Ti", "Ti", "Ti", "Ti", "Ti", "Ti", "Si", "Si", "Si", "Ti", "Ti", "Si", "Si", "Si", "Ti", "Ti", "Ti", "Ti", "Ti", "Ti", "Ti", "Ti", "Si", "Si", "Si", "Ti", "Ti", "Si", "Si", "Si", "Ti"], "cartesian_positions_angstrom": [[1.218, 8.506, -15.785], [0.184, 1.469, -15.773], [2.208, 5.369, -15.712], [-0.91, 6.07, -15.704], [-4.701, 4.803, -15.68], [-2.732, 10.402, -15.673], [-3.471, 7.46, -14.833], [-1.08, 8.369, -14.452], [-5.921, 6.743, -14.414], [-2.605, 4.807, -14.177], [-0.092, 4.077, -14.189], [-4.14, 2.739, -14.153], [-1.646, 2.016, -14.079], [3.219, 7.464, -13.98], [0.862, 6.588, -13.978], [-6.389, 4.18, -13.901], [-5.615, 8.812, -12.791], [-2.492, 9.787, -12.738], [-1.374, 6.392, -12.664], [-4.517, 5.34, -12.516], [0.846, 8.687, -12.483], [0.209, 1.658, -12.32], [-3.534, 7.621, -12.072], [-2.12, 3.581, -11.869], [0.24, 4.283, -11.65], [-4.455, 2.78, -11.542], [-4.49, 10.973, -11.445], [-0.0, 7.178, -10.712], [-6.382, 5.867, -10.106], [-2.178, 5.967, -10.063], [-1.291, 1.674, -10.05], [-2.342, 10.128, -9.935], [1.954, 6.092, -9.659], [-1.967, 3.875, -8.705], [-5.989, 7.904, -8.59], [-2.12, 8.031, -8.566], [-6.048, 4.033, -8.453], [2.092, 8.099, -8.282], [0.011, 4.024, -7.192], [-3.954, 3.958, -7.189], [-4.063, 7.993, -7.064], [-0.069, 8.066, -7.096], [-7.953, 4.023, -6.924], [-4.019, 2.026, -5.668], [-3.998, 5.962, -5.7], [-4.011, 9.986, -5.627], [0.009, 2.076, -5.646], [-0.013, 6.015, -5.715], [2.005, 6.015, -4.253], [-2.005, 2.005, -4.253], [-2.005, 6.015, -4.253], [-2.005, 10.024, -4.253], [-6.015, 6.015, -4.253], [2.005, 8.019, -2.835], [-2.005, 4.01, -2.835], [-2.005, 8.019, -2.835], [-6.015, 4.01, -2.835], [2.005, 4.01, -2.835], [-4.01, 8.019, -1.418], [4.01, 8.019, -1.418], [0.0, 4.01, -1.418], [0.0, 8.019, -1.418], [-4.01, 4.01, -1.418], [-4.01, 10.024, 0.0], [0.0, 2.005, 0.0], [0.0, 6.015, 0.0], [-4.01, 2.005, 0.0], [-4.01, 6.015, 0.0], [-2.005, 6.015, 1.418], [-2.005, 10.024, 1.418], [-6.015, 6.015, 1.418], [2.005, 6.015, 1.418], [-2.005, 2.005, 1.418], [-2.005, 8.019, 2.835], [-6.015, 4.01, 2.835], [2.005, 4.01, 2.835], [2.005, 8.019, 2.835], [-2.005, 4.01, 2.835], [0.0, 4.01, 4.253], [0.0, 8.019, 4.253], [-4.01, 4.01, 4.253], [-4.01, 8.019, 4.253], [0.0, 0.0, 4.253], [-0.006, 6.025, 5.688], [-3.964, 2.002, 5.717], [-4.002, 6.01, 5.668], [-4.051, 10.04, 5.644], [0.026, 1.998, 5.648], [-2.057, 10.073, 7.033], [-6.004, 5.964, 7.074], [2.001, 6.086, 7.113], [-2.018, 5.912, 7.104], [-1.892, 2.031, 7.155], [-2.082, 7.997, 8.397], [1.834, 4.026, 8.424], [-6.063, 4.001, 8.513], [2.036, 8.07, 8.631], [-1.908, 3.992, 8.649], [-0.087, 8.832, 9.556], [-4.169, 8.011, 9.662], [-3.878, 3.279, 9.99], [0.11, 4.414, 10.204], [3.244, 8.396, 10.835], [-6.184, 3.98, 10.992], [-3.695, 9.903, 11.215], [-5.125, 6.213, 11.474], [-0.415, 7.622, 11.657], [-1.626, 3.08, 12.033], [-2.853, 7.207, 12.068], [-5.654, 8.638, 12.441], [-1.486, 9.875, 12.565], [-3.667, 4.261, 12.646], [0.528, 2.05, 12.657], [-0.495, 5.232, 12.684], [1.444, 8.964, 12.872], [-4.262, 11.218, 13.428], [-5.975, 4.147, 13.738], [1.382, 6.519, 13.879], [-3.404, 8.698, 14.078], [-4.919, 6.608, 14.116], [-0.904, 7.926, 14.198], [-2.438, 5.808, 14.253], [0.883, 3.853, 14.514], [-3.902, 2.269, 14.567], [-1.573, 3.235, 14.875], [-7.288, 5.276, 15.62], [-4.266, 4.606, 15.653], [1.743, 8.256, 15.683], [-0.285, 5.916, 15.696], [-2.288, 10.293, 15.679], [-5.234, 9.261, 15.739], [-2.943, 7.276, 16.406], [-0.668, 8.291, 16.775], [-5.368, 6.707, 16.737], [-2.086, 4.681, 17.091], [0.424, 3.956, 17.153], [-3.65, 2.618, 17.174], [-1.148, 1.9, 17.249], [1.43, 6.308, 17.649], [-5.875, 3.903, 17.608], [-4.318, 11.399, 17.934], [-2.007, 9.357, 18.664], [-4.942, 8.352, 18.665], [1.053, 8.692, 18.692], [-6.984, 6.016, 18.685], [-3.95, 5.367, 18.683], [-1.003, 6.343, 18.694], [-1.626, 3.318, 19.482], [0.682, 4.364, 19.762], [-4.098, 2.777, 19.76], [-0.766, 0.762, 20.139], [-6.296, 4.1, 20.231], [1.626, 6.75, 20.259], [-3.89, 10.076, 20.238], [-5.259, 6.46, 20.596], [-0.612, 8.018, 20.578], [-3.008, 7.457, 20.982]]}}], "notes_on_the_results": {"notes": ["in cell 1 the two interfaces together are rich in the semiconductor's anions, as the search could choose among a face's endings and add atoms; a real contact with fewer to draw on could have another barrier", "the chemical potentials given are in the middle of the range that the two crystals allow; the search could add or remove atoms at those, as if from a reservoir, and the interface energy includes what that gained; had the two crystals been their only source, with pure elements left over, the same cells would give about 1.3 J/m², or less if those elements reacted in turn", "the calculated gap is 0.2 to 0.4 eV narrower than the measured one"]}, "run_times": ["structure search with the learned potential PET-MAD (157 atoms): 844 s on 16 vCPUs (AMD EPYC).", "r²SCAN relaxation in our DFT code (157 atoms): 227 s on 16 vCPUs (AMD EPYC).", "r²SCAN single point in our DFT code (157 atoms): 246 s on 60 vCPUs (AMD EPYC)."]}